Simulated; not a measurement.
{"formula": "Ho5Sb3", "space_group": "P6_3/mcm", "property": "Bader charges", "method": {"name": "r²SCAN+rVV10, with Bader's analysis of the density", "program": "our DFT code", "known_error": "In our tests on ten compounds of lanthanides with 4f in the core, our DFT code's charge on the lanthanide was 0.03 to 0.08 e higher than VASP's, and no other element's differed by more."}, "notes": ["A Bader charge is not an oxidation state: in a salt it's usually smaller, and in an alloy it also counts how the atoms share the space.", "Our own script averages the atoms' charges, and gives any maximum of the density on a bond between two like atoms of a non-metal or metalloid to those atoms.", "Electrons between the atoms, as in an electride, count as an atom's unless the density has a maximum there.", "The values leave out spin–orbit coupling.", "The remaining notes are on the crystal's structure and ground state.", "Ho is calculated as trivalent, with its 4f electrons held in the core, so their moment and levels are left out. Its PAW file is pslibrary's, regenerated with an added f projector that was set by agreement with VASP.", "The ground state's values with spin–orbit coupling are our DFT code's without it, plus the changes that VASP finds in r²SCAN, since our DFT code can't add it with our PAW files that hold 4f electrons in the core."], "caution": "The crystal's structure or ground state is in some doubt; see the notes after the results.", "values": {"mean_charges_e": {"Ho": 1.16, "Sb": -1.94}, "mean_basin_volumes_Å3": {"Ho": 20.5, "Sb": 36.3}}, "structure": {"cell": {"a": 8.867, "c": 6.207}, "sites": [["Ho", "4d", "1/3", "2/3", 0], ["Ho", "6g", 0.2475, 0, 0.25], ["Sb", "6g", 0.6121, 0, 0.25]], "relaxed_in": "r²SCAN+rVV10", "starting_structure": "a calculated one from the Materials Project"}, "ground_state": {"method": "r²SCAN+rVV10", "program": "our DFT code", "energy_above_hull_meV_per_atom": 0, "magnetic_order_without_4f_moments": "ferromagnetic", "kind_of_order_is_decided_in_this_method": false}, "notes_on_the_results": {"notes": ["The remaining notes are on the crystal's structure and ground state.", "Learned potentials relaxed some other structures of this formula and put them higher, and DFT didn't calculate them, so one may still be lower.", "The magnetic order is undecided, since a rougher run with opposed spins, which are slight within the atomic spheres, ended near or below parallel spins and wasn't followed up. DFT often gives a metal weak moments, outside its 4f shells, that the real one lacks, so this one's may not be real."]}, "run_times": {"this_property": ["Our DFT code, r²SCAN+rVV10 single point with Bader charges (16 atoms, 288 k-points, spin-polarised): 51 s on 16 vCPUs (AMD EPYC)."]}}